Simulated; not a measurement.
{"formula": "La3AgAl", "space_group": "C2/m", "property": "magnetic ground state among collinear orders", "method": {"name": "r²SCAN", "program": "dft", "known_error": "On metals with no moment on V to Ni or in an f shell in our tests, it told rightly whether a magnet has a net moment or is an antiferromagnet in 4 of 7, gave moments to 7 of 18 that have no magnetic order, and made weak magnets' moments several times too large. Its competing phases and elements may have used any of our builds. Put on one zero, their energies agreed within 0.13 meV per atom in nine of ten, but about one magnetic run in fifty ended in another state."}, "notes": ["The moments are spins alone, and a site's is that within a sphere whose radius is about 0.4 of its atom's shortest bond.", "A label such as La1 counts that element's sites, in the structure's order.", "The polarisation is averaged over about 0.1 eV."], "caution": "Some of these results are doubtful; see the notes after them.", "structure": {"cell": {"a": 16.124, "b": 5.37, "c": 6.827, "beta": 97.34}, "sites": [["La", "4i", 0.0253, 0, 0.2686], ["La", "4i", 0.2192, 0, 0.6293], ["La", "4i", 0.3923, 0, 0.0482], ["Ag", "4i", 0.2035, 0, 0.104], ["Al", "4i", 0.4171, 0, 0.523]], "relaxed_in": "r²SCAN", "starting_structure": "a calculated one from the Alexandria database"}, "values": {"magnetic_order": "ferromagnetic", "kind_of_order_is_decided_in_this_method": false, "net_moment_μB_per_formula_unit": 0.3, "magnetisation_T": 0.024, "site_moments_μB": {"La1": 0.07, "La2": -0.03, "La3": 0.09}, "spin_polarisation_at_fermi_level_percent": 8, "list_of_orders": [{"order": "parallel spins", "energy_meV_per_magnetic_atom": 0}, {"order": "no moments", "energy_meV_per_magnetic_atom": 4.2}]}, "ground_state": {"method": "r²SCAN", "program": "dft", "energy_above_hull_meV_per_atom": 36}, "notes_on_the_results": {"notes": ["By their coarse meshes of k-points, the list's energies can be several meV off.", "The magnetic order is undecided, since the lowest states are too close to rank with confidence. One of them has no moments, and the values are for another. DFT often gives a metal weak moments that the real one lacks, so this one's may not be real.", "This is the lowest state found from nine collinear starts. The list's distances and energies, per magnetic atom, are from rougher runs with fewer k-points, on the structure relaxed from parallel spins. With the two compared states relaxed and with the full k-points, the best other state lies 3.9 meV per magnetic atom higher. The atoms that count as magnetic here are 2/3 of the La."]}}